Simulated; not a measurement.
{"formula": "CoFeCr4S8", "space_group": "F-43m", "property": "relaxed structure and formation energy", "method": {"name": "r²SCAN", "program": "dft", "known_error": "On compounds other than oxides and halides in our tests, it missed measured formation enthalpies by 0.06 eV per atom and volumes by 1.6% on average. Its competing phases and elements may have used any of our builds. Put on one zero, their energies agreed within 0.13 meV per atom in nine of ten, but about one magnetic run in fifty ended in another state."}, "notes": ["A learned potential took the relaxation's first steps, and DFT finished it. No distortion of lower symmetry was looked for, except any that an order of spins or orbitals brings, so the crystal may be unstable against one.", "In our tests the cohesive energies of 22 transition metals missed by 0.4 eV per atom on average, and a compound carries its elements' errors in proportion.", "A label such as S1 counts that element's sites, in the structure's order.", "r²SCAN's large moments can open a gap in a chalcogenide or pnictide of Fe, Co or Ni that is really a metal, as FeSe is, though a real gap may also be over twice as wide.", "r²SCAN can choose the wrong magnetic order, or give one to a crystal that really has none."], "values": {"formation_energy_eV_per_atom": -0.937, "cohesive_energy_eV_per_atom": 4.29, "band_gap_eV": 0.28, "gap_is_direct": false, "least_direct_gap_eV": 0.39, "density_g_per_cm3": 3.92, "volume_Å3_per_atom": 17.53, "magnetic_order": "ferrimagnetic", "kind_of_order_is_decided_in_this_method": true, "net_moment_μB_per_formula_unit": 5.0, "dimensions_of_bonding": 3, "is_polar": false, "nearest_neighbours_Å": {"Co–S": 2.29, "Fe–S": 2.3, "Cr–S": 2.4}, "neighbours": {"Co": "4 S at 2.29 Å [CoS₄ tetrahedron]", "Fe": "4 S at 2.30 Å [FeS₄ tetrahedron]", "Cr": "6 S (3 at 2.40 and 3 at 2.41 Å) [CrS₆ octahedron, angles 86 to 94°]", "S1": "1 Fe at 2.30 Å and 3 Cr at 2.40 Å", "S2": "1 Co at 2.29 Å and 3 Cr at 2.41 Å"}, "shortest_distances_of_other_pairs_Å": {"Cr–Cr": 3.51}}, "structure": {"cell": {"a": 9.939}, "sites": [["Co", "4a", 0, 0, 0], ["Fe", "4c", 0.25, 0.25, 0.25], ["Cr", "16e", 0.6251, 0.6251, 0.6251], ["S", "16e", 0.3839, 0.3839, 0.3839], ["S", "16e", 0.8669, 0.8669, 0.8669]], "relaxed_in": "r²SCAN", "before_relaxation": {"source": "a calculated one from the Alexandria database", "space_group": "F-43m", "cell": {"a": 9.854}, "sites": [["Co", "4a", 0, 0, 0], ["Fe", "4c", 0.25, 0.25, 0.25], ["Cr", "16e", 0.6269, 0.6269, 0.6269], ["S", "16e", 0.3831, 0.3831, 0.3831], ["S", "16e", 0.8695, 0.8695, 0.8695]]}}, "notes_on_the_results": {"notes": ["Through its 4 S, Co shares corners with 12 Cr. Through its 4 S, Fe shares corners with 12 Cr. Through its 6 S, Cr shares edges with 6 Cr, and corners with 3 Co and 3 Fe.", "The formation energy is relative to ferromagnetic fcc Co (lower in r²SCAN than its usual form), ferromagnetic bcc Fe, antiferromagnetic bcc Cr and orthorhombic S₈.", "No energy above the hull was calculated in this method.", "The band gap is indirect, from a point near k = (0.59, 0.59, 0.03) to a point near k = (0.38, 0.13, 0.12). Both edges of the gap belong to the majority spin. The least direct gap within one spin lies at a point near k = (0.58, 0.58, 0.02). Here k is in the reciprocal axes of the conventional cell.", "The d electrons can settle in several states here, and a plain start needn't reach the lowest. So after a first relaxation and search of the magnetic orders, the DFT code searched for it, on coarse settings and with no symmetry imposed. The r²SCAN structure and order were then found again, starting from that search's orbitals, which may have less symmetry than the structure that is given. A lower state may still exist, as in a larger cell. Each search of the orbitals was also tried with a negligible U, of 10⁻⁶ eV, which can change where it ends. The crystal isn't compared with competing phases, since their orbitals weren't searched in that way."]}, "run_times": {"relaxation_and_ground_state": ["The learned potential PET-OMat, first guess at the structure, which DFT may not use (14 atoms): 10 s on 4 vCPUs (AMD EPYC).", "r²SCAN single point, 25 runs: from 18 s (14 atoms, 75 k-points, light settings) to 7.1 min (28 atoms, 32 k-points, spin-polarised, light settings) on 4 vCPUs, summing to 49 min.", "r²SCAN single point, 5 runs (14 atoms, spin-polarised): from 20 s to 23 s (both of those: 6×6×6 k-mesh, light settings) on 16 vCPUs (AMD EPYC), summing to 1.8 min.", "r²SCAN single point (14 atoms, 4×4×4 k-mesh, spin-polarised): 92 s on 8 vCPUs (Intel Xeon).", "r²SCAN relaxation, 2 runs (14 atoms, 6×6×6 k-mesh, spin-polarised): 59 s (4 steps) and 1.8 min (6 steps) on 16 vCPUs (AMD EPYC).", "r²SCAN relaxation, 4 runs (14 atoms, spin-polarised): from 4.3 min (144 k-points, 2 steps) to 11 min (75 k-points, 9 steps) on 4 vCPUs (Intel Xeon), summing to 28 min.", "r²SCAN single point (14 atoms, 6×6×6 k-mesh, light settings): 15 s on 4 vCPUs (AMD EPYC).", "r²SCAN single point, 7 runs (spin-polarised): from 18 s (14 atoms, 6×6×6 k-mesh, light settings) to 55 s (28 atoms, 216 k-points) on 16 vCPUs (AMD EPYC), summing to 3.7 min.", "r²SCAN relaxation (28 atoms, 36 k-points, spin-polarised, 5 steps): 35 s on 16 vCPUs (AMD EPYC).", "r²SCAN search for the lowest filling of the orbitals, 2 runs (14 atoms, 2×2×2 k-mesh, spin-polarised, light settings): 70 to 82 s each on 8 vCPUs (Intel Xeon).", "r²SCAN search for the lowest filling of the orbitals, 4 runs (14 atoms, 2×2×2 k-mesh, spin-polarised, light settings): 23 s to 3.3 min each on 4 vCPUs (Intel Xeon), summing to 6.7 min.", "r²SCAN single point with band energies, 3 runs (14 atoms, 192 k-points, spin-polarised): from 2.2 min (bands at 33 k-points) to 5.0 min (bands at 60 k-points) on 4 vCPUs (Intel Xeon), summing to 9.4 min.", "Together these used 9.1 vCPU-hours."]}}